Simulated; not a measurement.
{"formula": "SnGe3O8", "space_group": "Immm", "property": "refractive index and optical absorption", "method": {"name": "r²SCAN by independent particles, moved to HSE06's gap, without excitons, local fields, phonons or spin–orbit coupling", "program": "dft", "known_error": "In our tests on 54 crystals with direct gaps over 1.2 eV, it missed the refractive index measured below the gap by 3% on average, while Abbe numbers were about a quarter too high, and absorption near the edge was often only half the measured."}, "notes": ["The onsets share the error of HSE06's gap. In our tests on 31 oxides and halides of Zn, Cd, Ga, In, Ge, Sn or Sb, HSE06's gap was nearly always narrower than the measured one, by 0.55 eV on average.", "The remaining notes are on the crystal's structure and ground state.", "The gap of an oxide of Zn, Cd, In or tetravalent Sn in r²SCAN is often half the real one."], "structure": {"cell": {"a": 5.914, "b": 6.322, "c": 6.424}, "sites": [["Sn", "2a", 0, 0, 0], ["Ge", "2b", 0, 0.5, 0.5], ["Ge", "4f", 0.2527, 0.5, 0], ["O", "4i", 0, 0, 0.3144], ["O", "4j", 0.5, 0, 0.3107], ["O", "8n", 0.2667, 0.1998, 0]], "relaxed_in": "r²SCAN", "starting_structure": "an ordered model of a disordered alloy, made by putting other elements into a structure from the Materials Project or the Crystallography Open Database and relaxing it with the learned potential PET-OMat"}, "values": {"refractive_index_at_long_wavelengths": 1.93, "electronic_permittivity": 3.73, "refractive_index_at_589_nm": 1.96, "refractive_index_at_589_nm_by_polarisation": {"along a": 2.01, "along b": 1.93, "along c": 1.94}, "birefringence_at_long_wavelengths": 0.079, "birefringence_at_589_nm": 0.077, "abbe_number": 42, "onset_of_direct_absorption_at_1_per_μm_eV": 4.07, "onset_above_band_gap_eV": 0.79, "onset_of_direct_absorption_at_10_per_μm_eV": 5.53, "direct_absorption_at_589_nm_per_μm": 0, "efficiency_of_an_ideal_solar_cell_0.5_μm_thick_by_direct_absorption_percent": 0.1}, "ground_state": {"method": "r²SCAN", "program": "dft", "energy_above_hull_meV_per_atom": 42, "magnetic_order": "none"}, "notes_on_the_results": {"notes": ["Every transition is moved up by 1.18 eV, which makes the least direct gap 3.28 eV, as in HSE06. That is also its band gap.", "The transition across r²SCAN's least direct gap, at Γ, is forbidden or nearly so: its Kane energy 2|p|²/m is under 0.01 eV. The first transition at that point whose mean Kane energy is 1 eV or more lies 0.78 eV higher.", "Direct absorption that is under 1 per μm, but can still matter in a thick piece, begins at the least direct gap of 3.28 eV.", "Some polarisation reaches 1 per μm at 4.04 eV, and at 4.93 eV all of them do, a spread of 0.89 eV. By axis, it is first reached at 4.93 eV along a, 4.04 eV along b and 4.08 eV along c."]}, "run_times": {"this_property": ["HSE06 single point (12 atoms, 108 k-points): 10 s on 16 vCPUs (AMD EPYC).", "r²SCAN single point with independent-particle optics, 2 runs (12 atoms, 144 k-points): 8 s (1 k-point for the optics, 17 empty bands) and 2.6 min (30 empty bands) on 4 vCPUs (AMD EPYC).", "Together these used 14 vCPU-minutes."]}}